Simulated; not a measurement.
{"formula": "Sr2TiO4", "space_group": "I4/mmm", "property": "relaxed structure and ground state", "method": {"name": "rVV10", "program": "VASP 6.6.1", "in_general": "The crystal is relaxed with density functional theory in VASP, a plane-wave PAW code, using rVV10, a nonlocal van der Waals functional, with spin. DFT starts from a learned potential's guess (PET-MAD or PET-OMat) where that lies near the starting structure, and from the starting structure too where the guess goes far. A few collinear magnetic orders are tried wherever a moment survives, and the relaxation keeps the starting symmetry unless such an order lowers it. All this is at 0 K, for perfectly ordered crystals, without zero-point energy, spin–orbit coupling or a Hubbard U. VASP gives the energies, forces and stresses, and our own optimiser moves the atoms and the cell, with the stress corrected for the finite cutoff."}, "values": {"volume_Å3_per_atom": 13.96, "density_g_per_cm3": 4.88, "formation_energy_eV_per_atom": -3.289, "band_gap_eV": 1.98, "least_direct_gap_eV": 2.15, "magnetic_order": "none"}, "structure": {"cell": {"a": 3.921, "c": 12.71}, "sites": [["Sr", "4e", 0, 0, 0.354], ["Ti", "2a", 0, 0, 0], ["O", "4c", 0, 0.5, 0], ["O", "4e", 0, 0, 0.1587]], "relaxed_in": "rVV10", "starting_structure": "a measured one from the Crystallography Open Database", "before_relaxation": {"space_group": "I4/mmm", "cell": {"a": 3.884, "c": 12.6}, "sites": [["Sr", "4e", 0, 0, 0.355], ["Ti", "2a", 0, 0, 0], ["O", "4c", 0, 0.5, 0], ["O", "4e", 0, 0, 0.152]]}}, "measured": ["Measured at an unlisted temperature: a = 3.884 Å and c = 12.600 Å (Miwa et al., Journal of the European Ceramic Society, 2007; COD 1517788). The relaxed volume is 2.8% larger. In the measured cell, the relaxed fractional coordinates put every atom within 0.09 Å of its measured place."], "notes_on_the_results": {"notes": ["Relaxed Sr₂TiO₄: space group I4/mmm, 7 atoms in the primitive cell, 13.96 Å³ per atom, 4.88 g/cm³", "Neighbours: Sr has 9 O (1 at 2.48, 4 at 2.70 and 4 at 2.78 Å). Ti has 6 O (4 at 1.96 and 2 at 2.02 Å) [TiO₆ octahedron]. O1 has 2 Ti at 1.96 Å (180° apart) and 4 Sr at 2.70 Å. O2 has 1 Ti at 2.02 Å and 5 Sr (1 at 2.48 and 4 at 2.78 Å). The shortest Sr–Ti distance is 3.34 Å, Sr–Sr 3.71 Å and Ti–Ti 3.92 Å.", "Formation energy: −3.289 eV per atom, from fcc Sr (space group Fm-3m), hcp Ti (space group P6_3/mmc) and O₂ molecules.", "Magnetism: no moments survive from a start with parallel spins.", "Band gap (rVV10): 1.98 eV, indirect, from the zone-boundary point k = (0.5, 0.5, 0) to Γ. The least direct gap is 2.15 eV, at Γ. Here k is in the reciprocal axes of the conventional cell."]}, "run_times": {"this_calculation": ["VASP, rVV10 single point, 2 runs (7 atoms): 26 s (75 k-points, spin-polarised, light settings) and 55 s (243 k-points) on 16 vCPUs (AMD EPYC).", "The learned potential PET-OMat, finite-difference Hessian to precondition DFT's relaxation (7 atoms): 12 s on 4 vCPUs (AMD EPYC).", "VASP, rVV10 relaxation (7 atoms, 75 k-points, 4 steps): 80 s on 16 vCPUs (AMD EPYC).", "VASP, rVV10 single point with band energies (7 atoms, 100 k-points, bands at 86 k-points): 53 s on 16 vCPUs (Intel Xeon).", "Together these used 58 vCPU-minutes."]}}